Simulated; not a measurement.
{"formula": "CsYInSe3", "space_group": "P2_1/m", "property": "Bader charges", "method": {"name": "r²SCAN+rVV10, with Bader's analysis of the density", "program": "our DFT code", "known_error": "In our tests on over 100 crystals, our DFT code's and VASP's mean charges of an element differed by 0.01 e in the median, and by about 0.3 e at most, in perchlorates, where our DFT code's match a calculation with all the electrons."}, "notes": ["Sites are numbered by element in the order of the structure's list, and are given only where an element's atoms differ by 0.05 e or more.", "A Bader charge is not an oxidation state: in a salt it's usually smaller, and in an alloy it also counts how the atoms share the space.", "Our own script averages the atoms' charges, and gives any maximum of the density on a bond between two like atoms of a non-metal or metalloid to those atoms.", "Electrons between the atoms, as in an electride, count as an atom's unless the density has a maximum there."], "caution": "The crystal's structure or ground state is in some doubt; see the notes after the results.", "structure": {"cell": {"a": 9.152, "b": 4.06, "c": 11.385, "beta": 109.39}, "sites": [["Cs", "2e", 0.2347, 0.25, 0.277], ["Y", "2e", 0.6429, 0.25, 0.1452], ["In", "2e", 0.1291, 0.25, 0.579], ["Se", "2e", 0.1194, 0.25, 0.8061], ["Se", "2e", 0.5816, 0.25, 0.887], ["Se", "2e", 0.6723, 0.25, 0.4136]], "relaxed_in": "r²SCAN+rVV10", "starting_structure": "a calculated one from the Alexandria database"}, "values": {"mean_charges_e": {"Cs": 0.8, "Y": 1.95, "In": 0.7, "Se": -1.15}, "charges_of_unlike_sites_e": {"Se1": -1.15, "Se2": -1.32, "Se3": -1.0}, "mean_basin_volumes_Å3": {"Cs": 38.1, "Y": 15.1, "In": 23.7, "Se": 38.7}}, "ground_state": {"method": "r²SCAN+rVV10", "program": "our DFT code", "energy_above_hull_meV_per_atom": 73, "magnetic_order": "none"}, "notes_on_the_results": {"notes": ["The basins leave out 3% of the cell, where the density is under 0.001 electrons per bohr³.", "The remaining notes are on the crystal's structure and ground state.", "The ground state's bands, in r²SCAN+rVV10, touch or overlap only slightly, and that functional can close a real gap."]}, "run_times": {"this_property": ["Our DFT code, r²SCAN+rVV10 single point with Bader charges (12 atoms, 216 k-points): 12 s on 16 vCPUs (AMD EPYC)."]}}